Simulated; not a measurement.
{"formula": "Fe2Ni6Pt", "space_group": "C2/m", "property": "Bader charges", "method": {"name": "r²SCAN, with Bader's analysis of the density", "program": "our DFT code", "known_error": "In our tests on over 100 crystals, our DFT code's and VASP's mean charges of an element differed by 0.01 e in the median, and by about 0.3 e at most, in perchlorates, where our DFT code's match a calculation with all the electrons."}, "notes": ["Sites are numbered by element in the order of the structure's list, and are given only where an element's atoms differ by 0.05 e or more.", "A Bader charge is not an oxidation state: in a salt it's usually smaller, and in an alloy it also counts how the atoms share the space.", "Our own script averages the atoms' charges, and gives any maximum of the density on a bond between two like atoms of a non-metal or metalloid to those atoms.", "Electrons between the atoms, as in an electride, count as an atom's unless the density has a maximum there.", "The values leave out spin–orbit coupling.", "The remaining notes are on the crystal's structure and ground state.", "r²SCAN puts the magnetic metals Cr, Fe and Co too low in energy beside many of their compounds, so one that has been made can seem unstable, most of all where that element is among its competing phases.", "r²SCAN can give a metal moments that are too large, or that the real one lacks, and can choose the wrong order."], "values": {"mean_charges_e": {"Fe": 0.59, "Ni": -0.05, "Pt": -0.86}, "charges_of_unlike_sites_e": {"Ni1": -0.06, "Ni2": 0.02, "Ni3": -0.12}, "mean_basin_volumes_Å3": {"Fe": 10.1, "Ni": 11.0, "Pt": 17.0}}, "structure": {"cell": {"a": 8.023, "b": 3.573, "c": 7.581, "beta": 108.69}, "sites": [["Fe", "4i", 0.3246, 0, 0.7664], ["Ni", "4i", 0.0004, 0, 0.34], ["Ni", "4i", 0.3351, 0, 0.1193], ["Ni", "4i", 0.3354, 0, 0.449], ["Pt", "2a", 0, 0, 0]], "relaxed_in": "r²SCAN", "starting_structure": "a calculated one from the Alexandria database"}, "ground_state": {"method": "r²SCAN", "program": "our DFT code", "energy_above_hull_meV_per_atom": 49, "magnetic_order": "ferromagnetic"}, "run_times": {"this_property": ["Our DFT code, r²SCAN single point with Bader charges (9 atoms, 864 k-points, spin-polarised): 79 s on 16 vCPUs (AMD EPYC)."]}}